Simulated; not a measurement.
{"formula": "MgZrPd6", "space_group": "P4/mmm", "property": "electric field gradients and quadrupole couplings", "method": {"name": "r²SCAN", "program": "our DFT code", "known_error": "In our tests on 74 crystals, 83 quadrupole couplings of various elements lay typically 10% from the measured ones, and within 25% four times in five, though small ones can be far off."}, "notes": ["The gradients are for atoms at rest. Vzz is the tensor's principal value of largest size. A coupling is the size of eQVzz/h, for the isotope's tabulated quadrupole moment Q (Stone, IAEA, INDC(NDS)-0833, 2021). A site's number counts its element's sites in the structure's order."], "caution": "Some of these results are doubtful; see the notes after them.", "structure": {"cell": {"a": 5.623, "c": 3.951}, "sites": [["Mg", "1a", 0, 0, 0], ["Zr", "1c", 0.5, 0.5, 0], ["Pd", "2f", 0, 0.5, 0], ["Pd", "4k", 0.2494, 0.2494, 0.5]], "relaxed_in": "r²SCAN", "starting_structure": "a guess, made by putting other elements into another crystal's structure, and relaxing or resizing it with learned potentials"}, "values": {"sites": {"Mg": {"Vzz_1e21_V_per_m2": 0.25, "asymmetry": 0.0, "Vzz_axis": "along c", "isotope": "25Mg", "quadrupole_coupling_size_MHz": 1.21, "highest_NQR_line_MHz": 0.363}, "Zr": {"Vzz_1e21_V_per_m2": -2.66, "asymmetry": 0.0, "isotope": "91Zr", "quadrupole_coupling_size_MHz": 11.3, "highest_NQR_line_MHz": 3.39}, "Pd1": {"Vzz_1e21_V_per_m2": 10.0, "asymmetry": 0.44, "isotope": "105Pd", "quadrupole_coupling_size_MHz": 160, "highest_NQR_line_MHz": 46.3}, "Pd2": {"Vzz_1e21_V_per_m2": -7.3, "asymmetry": 0.1, "isotope": "105Pd", "quadrupole_coupling_size_MHz": 117, "highest_NQR_line_MHz": 34.9}}}, "ground_state": {"method": "r²SCAN", "program": "our DFT code", "energy_above_hull_meV_per_atom": 0, "magnetic_order": "none"}, "notes_on_the_results": {"notes": ["The gradient at Pd1 and Pd2 is what is left of large parts that cancel. In our repeats of gradients over 0.3 × 10²¹ V/m² that passed our other checks, our DFT code's and VASP's sizes differed by over a quarter at 3 of 36 sites of Pd and 12 of 55 of Pt.", "At Zr, Pd1 and Pd2, a coarser mesh of k-points may change the gradient by up to a quarter, or by 0.04 × 10²¹ V/m² where it is small."]}, "run_times": {"this_property": ["Our DFT code, r²SCAN single point with electric field gradients (8 atoms, 3,146 k-points): 20 s on 16 vCPUs (AMD EPYC).", "Our DFT code, r²SCAN single point with electric field gradients (8 atoms, 1,408 k-points): 34 s on 4 vCPUs (AMD EPYC).", "Together these used 7.6 vCPU-minutes."]}}